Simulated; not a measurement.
{"formula": "V4Al5", "space_group": "C2/m", "property": "plasma frequency and Fermi velocity", "method": {"name": "r²SCAN", "program": "The DFT code and BoltzTraP2 26.3.1", "known_error": "In our tests on 28 metals, its plasma frequencies missed the measured ones by 13% in the median and were mostly too high, most of all in the magnets Fe and FeSn, at 1.7 and 2.6 times the measured."}, "notes": ["BoltzTraP2 interpolated the bands from 216 irreducible k-points. The sums over the Fermi surface are at 300 K, without spin–orbit coupling. The plasma frequency is Drude's, unscreened. All electrons are taken to have one mean free path λ, which isn't calculated. Correlations that make electrons heavier are left out.", "These are the figures of the magnetic order that is given, and can change much with that order.", "The remaining notes are on the crystal's structure and ground state.", "r²SCAN can give a metal moments that are too large, or that the real one lacks, and can choose the wrong order.", "r²SCAN's large moments on V made several metals' volumes over 5% too large in our tests."], "caution": "The crystal's structure or ground state is in some doubt; see the notes after the results.", "values": {"plasma_frequency_eV": 1.67, "rms_fermi_velocity_1e5_m_per_s": 2.05, "resistivity_times_mean_free_path_1e-16_ohm_m2": 39.3, "lowest_plasma_frequency_eV": 1.02, "highest_plasma_frequency_eV": 2.17, "resistivity_times_mean_free_path_along_best_axis_1e-16_ohm_m2": 27.9, "resistivity_times_mean_free_path_along_worst_axis_1e-16_ohm_m2": 82.3}, "structure": {"cell": {"a": 9.504, "b": 3.36, "c": 8.817, "beta": 109.51}, "sites": [["V", "4i", 0.0113, 0, 0.3366], ["V", "4i", 0.3475, 0, 0.7787], ["Al", "2a", 0, 0, 0], ["Al", "4i", 0.3306, 0, 0.1211], ["Al", "4i", 0.3318, 0, 0.4388]], "relaxed_in": "r²SCAN", "starting_structure": "a calculated one from the Alexandria database"}, "ground_state": {"method": "r²SCAN", "program": "dft", "energy_above_hull_meV_per_atom": 68, "magnetic_order": "antiferromagnetic"}, "notes_on_the_results": {"notes": ["The plasma frequency is 2.17 eV along b, 1.63 at 5° from c and 1.02 at 5° from the normal to the bc plane, with a root mean square of 1.67. On their own k-mesh, these sums have 0.37 states per eV and atom at the Fermi level.", "The resistivity times λ is 27.9 × 10⁻¹⁶ Ω m² along b, 35.3 at 3° from c and 82.3 at 3° from the normal to the bc plane, with a harmonic mean of 39.3.", "The remaining notes are on the crystal's structure and ground state.", "Against the structure on which the magnetic orders were first compared, the lowest one's relaxation strains the crystal by up to 2.7% and shifts atoms by up to 0.08 Å."]}, "run_times": {"this_property": ["r²SCAN single point with band energies, 3 runs (18 atoms, 360 k-points, spin-polarised): from 48 s (bands at 216 k-points) to 56 s (bands at 84 k-points) on 16 vCPUs (Intel Xeon), summing to 2.6 min.", "BoltzTraP2, band interpolation and Boltzmann transport, 2 runs (18 atoms, 12 bands): 4 s (216 irreducible k-points) and 5 s (84 irreducible k-points) on 4 vCPUs (Intel Xeon).", "Together these used 43 vCPU-minutes."]}}